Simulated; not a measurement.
{"formula": "Ti2CuGe2", "space_group": "C2/m", "property": "electric field gradients and quadrupole couplings", "method": {"name": "r²SCAN", "program": "dft", "known_error": "In our tests on 74 crystals, 83 quadrupole couplings of various elements lay typically 10% from the measured ones, and within 25% four times in five, though small ones can be far off."}, "notes": ["The gradients are for atoms at rest. Vzz is the tensor's principal value of largest size. A coupling is the size of eQVzz/h, for the isotope's tabulated quadrupole moment Q (Stone, IAEA, INDC(NDS)-0833, 2021). A site's number counts its element's sites in the structure's order."], "caution": "Some of these results are doubtful; see the notes after them.", "values": {"sites": {"Ti1": {"Vzz_1e21_V_per_m2": -2.39, "asymmetry": 0.04, "isotope": "49Ti", "quadrupole_coupling_size_MHz": 14.2, "highest_NQR_line_MHz": 3.05}, "Ti2": {"Vzz_1e21_V_per_m2": -1.24, "asymmetry": 0.38, "isotope": "49Ti", "quadrupole_coupling_size_MHz": 7.43, "highest_NQR_line_MHz": 1.57}, "Cu": {"Vzz_1e21_V_per_m2": -1.82, "asymmetry": 0.81, "Vzz_axis": "at 68° to its shortest bond (to Ge)", "isotope": "63Cu", "quadrupole_coupling_size_MHz": 9.71, "highest_NQR_line_MHz": 5.36}, "Ge1": {"Vzz_1e21_V_per_m2": 9.0, "asymmetry": 0.18, "isotope": "73Ge", "quadrupole_coupling_size_MHz": 42.7, "highest_NQR_line_MHz": 7.09}, "Ge2": {"Vzz_1e21_V_per_m2": 6.48, "asymmetry": 0.23, "isotope": "73Ge", "quadrupole_coupling_size_MHz": 30.7, "highest_NQR_line_MHz": 5.1}}}, "structure": {"cell": {"a": 9.752, "b": 3.758, "c": 9.251, "beta": 116.94}, "sites": [["Ti", "4i", 0.0119, 0, 0.1769], ["Ti", "4i", 0.1894, 0, 0.6065], ["Cu", "4i", 0.2969, 0, 0.164], ["Ge", "4i", 0.3564, 0, 0.9326], ["Ge", "4i", 0.4585, 0, 0.6095]], "relaxed_in": "r²SCAN", "starting_structure": "a calculated one from the Alexandria database"}, "ground_state": {"method": "r²SCAN", "program": "dft", "energy_above_hull_meV_per_atom": 70, "magnetic_order": "none"}, "notes_on_the_results": {"notes": ["By Löwdin's projections, Cu's d orbitals hold 9.67 electrons, and dxy + dx²−y² − (dxz + dyz)/2 − dz² is 0.00, with z along the axis of Vzz. These counts move charge from anions to cations, so they compare only between sites with like neighbours, and to about 0.03 electron. A positive imbalance makes Vzz more positive, but uneven p orbitals, which aren't counted, often outweigh it.", "At Ti1, Ti2, Ge1 and Ge2, a coarser mesh of k-points may change the gradient by up to a quarter, or by 0.04 × 10²¹ V/m² where it is small.", "Where the asymmetry is near 1, Vzz's sign and axis say little."]}, "run_times": {"this_property": ["r²SCAN single point with electric field gradients, 2 runs (10 atoms): 28 s (1,512 k-points) and 50 s (3,024 k-points) on 16 vCPUs (AMD EPYC).", "r²SCAN single point (10 atoms, 588 k-points): 20 s on 16 vCPUs (AMD EPYC).", "Together these used 26 vCPU-minutes."]}}